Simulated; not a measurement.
{"formula": "LaZrSbO6", "space_group": "P-31c", "property": "electric field gradients and quadrupole couplings", "method": {"name": "r²SCAN", "program": "dft", "known_error": "In our tests on 74 crystals, 83 quadrupole couplings of various elements lay typically 10% from the measured ones, and within 25% four times in five, though small ones can be far off."}, "notes": ["The gradients are for atoms at rest. Vzz is the tensor's principal value of largest size. A coupling is the size of eQVzz/h, for the isotope's tabulated quadrupole moment Q (Stone, IAEA, INDC(NDS)-0833, 2021).", "Spin–orbit coupling is left out, which can move the gradients at and beside Sb. In our tests it moved some heavy elements' by next to nothing, and Bi's in Bi₂Se₃ by over half.", "The remaining notes are on the crystal's structure and ground state.", "The gap in r²SCAN is typically 20 to 30% too narrow, by our tests."], "structure": {"cell": {"a": 5.422, "c": 10.268}, "sites": [["La", "2b", 0, 0, 0], ["Zr", "2c", "1/3", "2/3", 0.25], ["Sb", "2d", "2/3", "1/3", 0.25], ["O", "12i", 0.0158, 0.3753, 0.6422]], "relaxed_in": "r²SCAN", "starting_structure": "a calculated one from the Alexandria database"}, "values": {"sites": {"La": {"Vzz_1e21_V_per_m2": -3.11, "asymmetry": 0.0, "isotope": "139La", "quadrupole_coupling_size_MHz": 15.5, "highest_NQR_line_MHz": 3.32}, "Zr": {"Vzz_1e21_V_per_m2": 6.89, "asymmetry": 0.0, "isotope": "91Zr", "quadrupole_coupling_size_MHz": 29.3, "highest_NQR_line_MHz": 8.8}, "Sb": {"Vzz_1e21_V_per_m2": 1.75, "asymmetry": 0.0, "Vzz_axis": "along c", "isotope": "121Sb", "quadrupole_coupling_size_MHz": 22.9, "highest_NQR_line_MHz": 6.88}, "O": {"Vzz_1e21_V_per_m2": 7.01, "asymmetry": 0.23, "isotope": "17O", "quadrupole_coupling_size_MHz": 4.34, "highest_NQR_line_MHz": 1.29}}}, "ground_state": {"method": "r²SCAN", "program": "dft", "energy_above_hull_meV_per_atom": 48, "magnetic_order": "none"}, "notes_on_the_results": {"notes": ["By Löwdin's projections, Sb's p orbital along the axis of Vzz holds 0.58 electrons, and the two across it 0.60 each on average. These counts move charge from anions to cations, so they compare only between sites with like neighbours, and to about 0.03 electron. In our tests an imbalance of under 0.2 electron followed the gradient poorly."]}, "run_times": {"this_property": ["r²SCAN single point with electric field gradients (18 atoms, 196 k-points): 13 s on 4 vCPUs (AMD EPYC).", "r²SCAN single point (18 atoms, 196 k-points): 20 s on 4 vCPUs (AMD EPYC).", "Together these used 2.2 vCPU-minutes."]}}